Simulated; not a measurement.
{"material": "TiIr on diamond(001)", "family": "contacts to diamond", "design": {"semiconductor": "diamond", "face": "(001)", "contact": "TiIr", "termination": null}, "name": "TiIr on diamond(001)", "semiconductor": "diamond", "semiconductor_face": "(001)", "contact": "TiIr", "contact_structure": "relaxed from COD 1523519", "contact_space_group": "P4/mmm", "spin": "none, so any magnetic order is left out", "terminating_element": null, "segregated_element": null, "method": "Periodic cells of alternating semiconductor and contact, each with two interfaces and its own orientation of the contact, which takes the strain. The learned potential PET-MAD chose each cell's endings and arrangement. Our DFT code then relaxed all but the semiconductor's middle in r²SCAN (PAW, 480 eV). A barrier joins r²SCAN's Fermi level to the bulk's HSE06 band edges through the electrostatic potential in that middle, with spin–orbit coupling in the valence edge. It and the interface energy are means of the cell's two interfaces. The interface energy is against the bulk semiconductor and the strained contact, whose strain energy is the learned potential's, at the chemical potentials given, and against the pure element for any added atoms. A relaxation has settled once its forces are under 0.12 eV/Å and the next step promises under 0.03 eV, or once they are under 0.35 eV/Å and two steps have gained under 0.03 eV.", "check_against_measurements": {"summary": "This method failed its comparison with measurements on such contacts. Against published hole barriers of 38 contacts on bare or terminated diamond, it was 0.62 eV off (root mean square), and 0.31 eV too high on average. The difference between two contacts or terminations was 0.66 eV off, which ties with the 0.67 eV of predicting none. Compounds and interface energies are unchecked. That comparison came before terminated faces were made to keep their order, and a rerun of most of those cases was no better. The calculated gap is 5.30 eV, against a measured 5.47 (as quoted by Baumann and Nemanich, Journal of Applied Physics 83, 2072, 1998). So these values are this method's, and aren't known to be a real contact's.", "properties": {}}, "notes": ["every interface is clean and at 0 K; the search lets the outer 3 to 4 Å of each crystal mix, which for a reactive metal can take up most or all of the contact, as that may be only 11 Å thick", "the search is short and can miss the lowest arrangement, and the barriers have no image lowering or band bending", "the k-mesh is shifted to leave out the zone's centre, so states at a band's very edge aren't sampled; a negative barrier means that the Fermi level lies in the band, and its size is rough", "VASP supplied the band edges' small steps from the k-mesh to the true extrema, and the spin–orbit shift"], "electron_barrier_eV": 4.0, "hole_barrier_eV": 1.3, "hse06_band_gap_eV": 5.3, "interface_energy_J_per_m2": 3.6, "values_are": "means over the cells", "cells_without_a_result": 0, "barrier_standard_error_eV": 0.21, "barrier_standard_error_is": "from these cells' scatter", "chemical_potentials_against_the_elements_eV": {"C": 0.0, "Ti": -0.94, "Ir": -0.94}, "cells": [{"contact_face": "(110)", "contact_strains_percent": [4.6, -1.6], "area_angstrom2": 44.4, "formula": "C140Ir20Ti22", "electron_barrier_eV": 3.78, "hole_barrier_eV": 1.51, "interface_energy_J_per_m2": 3.61, "k_mesh": [6, 4, 1], "largest_force_eV_per_angstrom": 0.342, "relaxation_settled": true, "thickest_mixed_layer_angstrom": 0.0, "contact_atoms": 42, "contact_atoms_over_3.6_angstrom_from_the_semiconductors": 29, "structure_from_the_learned_potential": {"lattice_angstrom": [[2.518, 5.035, 0.0], [-7.553, 2.518, 0.0], [1.623, -0.214, 32.62]], "species": ["Ir", "Ti", "Ti", "Ti", "Ir", "Ir", "Ir", "Ir", "Ti", "Ti", "Ti", "Ti", "C", "C", "C", "C", "C", "C", "C", "C", "C", "C", "C", "C", "C", "C", "C", "C", "C", "C", "C", "C", "C", "C", "C", "C", "C", "C", "C", "C", "C", "C", "C", "C", "C", "C", "C", "C", "C", "C", "C", "C", "C", "C", "C", "C", "C", "C", "C", "C", "C", "C", "C", "C", "C", "C", "C", "C", "C", "C", "C", "C", "C", "C", "C", "C", "C", "C", "C", "C", "C", "C", "C", "C", "C", "C", "C", "C", "C", "C", "C", "C", "C", "C", "C", "C", "C", "C", "C", "C", "C", "C", "C", "C", "C", "C", "C", "C", "C", "C", "C", "C", "C", "C", "C", "C", "C", "C", "C", "C", "C", "C", "C", "C", "C", "C", "C", "C", "C", "C", "C", "C", "C", "C", "C", "C", "C", "C", "C", "C", "C", "C", "C", "C", "C", "C", "C", "C", "C", "C", "C", "C", "Ti", "Ti", "Ti", "Ir", "Ir", "Ir", "Ir", "Ti", "Ti", "Ir", "Ti", "Ir", "Ti", "Ir", "Ti", "Ir", "Ti", "Ir", "Ti", "Ir", "Ti", "Ir", "Ti", "Ir", "Ti", "Ir", "Ti", "Ir", "Ti", "Ir"], "cartesian_positions_angstrom": [[-2.778, 4.93, -11.865], [-4.114, 2.486, -11.756], [-4.776, 6.815, -11.642], [-0.559, 3.662, -11.667], [-6.156, 4.321, -11.767], [-1.677, 1.12, -11.608], [1.164, 3.842, -9.724], [-3.444, 6.275, -9.628], [-2.384, 3.672, -9.489], [-0.837, 5.985, -9.47], [-0.28, 1.413, -9.307], [-5.064, 3.811, -9.316], [1.204, 5.088, -8.041], [-3.726, 5.005, -8.004], [-6.291, 2.506, -8.039], [1.244, 2.579, -8.044], [-3.714, 2.447, -8.02], [-1.267, 2.919, -7.877], [-1.28, 4.6, -7.887], [-0.004, 0.024, -7.188], [-5.035, 5.034, -7.191], [-5.011, 2.533, -7.179], [0.017, 2.571, -7.142], [0.002, 5.0, -7.129], [-2.53, 2.566, -7.084], [-2.515, 4.967, -7.084], [-5.029, 6.301, -6.257], [-0.011, 1.279, -6.253], [-2.494, 6.278, -6.256], [-5.031, 3.785, -6.243], [-2.523, 1.256, -6.241], [0.039, 3.78, -6.175], [-2.573, 3.772, -6.146], [-6.303, 3.773, -5.368], [-1.257, 1.26, -5.35], [-3.764, 6.291, -5.372], [-1.258, 6.304, -5.353], [1.282, 3.784, -5.33], [-1.265, 3.772, -5.322], [-3.801, 3.775, -5.306], [-6.288, 2.514, -4.463], [-1.256, 2.523, -4.447], [-6.294, 5.032, -4.452], [-3.789, 5.041, -4.447], [-3.785, 2.512, -4.438], [1.268, 5.042, -4.447], [-1.261, 5.037, -4.457], [0.0, 0.0, -3.561], [0.0, 2.518, -3.561], [-5.036, 2.518, -3.561], [-5.036, 5.036, -3.561], [0.0, 5.036, -3.561], [-2.518, 2.518, -3.561], [-2.518, 5.036, -3.561], [0.0, 1.259, -2.67], [0.0, 3.777, -2.67], [-5.036, 3.777, -2.67], [-5.036, 6.294, -2.67], [-2.518, 1.259, -2.67], [-2.518, 3.777, -2.67], [-2.518, 6.294, -2.67], [-3.777, 6.294, -1.78], [-6.294, 3.777, -1.78], [-3.777, 1.259, -1.78], [-3.777, 3.777, -1.78], [1.259, 3.777, -1.78], [-1.259, 1.259, -1.78], [-1.259, 3.777, -1.78], [-6.294, 2.518, -0.89], [1.259, 2.518, -0.89], [-3.777, 2.518, -0.89], [-3.777, 5.036, -0.89], [1.259, 5.036, -0.89], [-1.259, 2.518, -0.89], [-1.259, 5.036, -0.89], [-2.518, 5.036, 0.0], [-5.036, 2.518, 0.0], [0.0, 5.036, 0.0], [-2.518, 2.518, 0.0], [-5.036, 5.036, 0.0], [0.0, 0.0, 0.0], [0.0, 2.518, 0.0], [-2.518, 6.294, 0.89], [-5.036, 3.777, 0.89], [-2.518, 1.259, 0.89], [-2.518, 3.777, 0.89], [-5.036, 6.294, 0.89], [0.0, 1.259, 0.89], [0.0, 3.777, 0.89], [-1.259, 3.777, 1.78], [-3.777, 1.259, 1.78], [1.259, 3.777, 1.78], [-1.259, 1.259, 1.78], [-3.777, 3.777, 1.78], [-3.777, 6.294, 1.78], [-6.294, 3.777, 1.78], [-1.259, 5.036, 2.67], [-3.777, 2.518, 2.67], [1.259, 5.036, 2.67], [-1.259, 2.518, 2.67], [-3.777, 5.036, 2.67], [-6.294, 2.518, 2.67], [1.259, 2.518, 2.67], [0.0, 2.518, 3.561], [0.0, 5.036, 3.561], [-5.036, 5.036, 3.561], [0.0, 0.0, 3.561], [-2.518, 2.518, 3.561], [-2.518, 5.036, 3.561], [-5.036, 2.518, 3.561], [-5.035, 6.296, 4.453], [-5.026, 3.773, 4.448], [-2.507, 6.295, 4.446], [-0.008, 1.26, 4.448], [-2.522, 1.258, 4.447], [-2.522, 3.772, 4.453], [-0.013, 3.78, 4.451], [-6.29, 3.771, 5.329], [1.254, 3.777, 5.334], [-3.769, 1.253, 5.347], [-3.777, 3.768, 5.342], [-1.268, 1.26, 5.335], [-3.772, 6.295, 5.331], [-1.269, 3.777, 5.351], [-3.773, 5.032, 6.227], [1.252, 2.514, 6.214], [1.249, 5.036, 6.221], [-1.274, 2.513, 6.237], [-3.778, 2.509, 6.241], [-6.292, 2.509, 6.233], [-1.266, 5.043, 6.244], [-0.012, 2.516, 7.094], [-5.026, 5.042, 7.093], [-0.003, 0.013, 7.099], [-0.006, 5.037, 7.109], [-5.032, 2.519, 7.127], [-2.533, 5.041, 7.14], [-2.529, 2.518, 7.14], [0.002, 3.773, 8.014], [-0.003, 1.274, 8.011], [-5.026, 3.788, 8.029], [-5.047, 6.291, 8.019], [-2.509, 1.254, 8.037], [-2.527, 6.293, 8.078], [-2.527, 3.783, 8.081], [-6.296, 3.846, 8.819], [1.244, 3.78, 8.832], [-1.239, 1.228, 8.878], [-1.237, 6.267, 8.891], [-1.224, 3.788, 8.899], [-3.816, 6.351, 8.947], [-3.802, 3.749, 8.946], [-5.192, 5.087, 10.136], [-2.443, 4.94, 10.235], [0.606, 5.026, 10.418], [-6.7, 2.728, 10.506], [-3.87, 2.398, 10.568], [-0.948, 2.536, 10.576], [-1.121, 4.944, 12.61], [-3.234, 6.802, 12.521], [-2.397, 2.438, 12.571], [-4.314, 4.271, 12.654], [0.925, 3.0, 12.58], [-0.563, 0.625, 12.732], [-2.801, 4.598, 14.651], [-3.975, 2.043, 14.699], [0.47, 5.221, 14.774], [-0.866, 2.758, 14.729], [-6.154, 3.754, 14.618], [-4.901, 6.238, 14.727], [-2.441, 2.318, 16.842], [-1.284, 4.846, 16.78], [0.965, 3.29, 16.773], [-0.248, 0.768, 16.75], [-3.223, 6.702, 16.678], [-4.427, 4.158, 16.739], [0.545, 5.34, 18.852], [-0.696, 2.775, 18.798], [-6.133, 3.798, 18.824], [-4.781, 6.313, 18.827], [-2.872, 4.429, 18.858], [-4.229, 1.928, 18.783]]}, "structure_relaxed_in_r2scan": {"lattice_angstrom": [[2.518, 5.035, 0.0], [-7.553, 2.518, 0.0], [1.632, -0.181, 32.529]], "species": ["Ir", "Ti", "Ti", "Ti", "Ir", "Ir", "Ir", "Ir", "Ti", "Ti", "Ti", "Ti", "C", "C", "C", "C", "C", "C", "C", "C", "C", "C", "C", "C", "C", "C", "C", "C", "C", "C", "C", "C", "C", "C", "C", "C", "C", "C", "C", "C", "C", "C", "C", "C", "C", "C", "C", "C", "C", "C", "C", "C", "C", "C", "C", "C", "C", "C", "C", "C", "C", "C", "C", "C", "C", "C", "C", "C", "C", "C", "C", "C", "C", "C", "C", "C", "C", "C", "C", "C", "C", "C", "C", "C", "C", "C", "C", "C", "C", "C", "C", "C", "C", "C", "C", "C", "C", "C", "C", "C", "C", "C", "C", "C", "C", "C", "C", "C", "C", "C", "C", "C", "C", "C", "C", "C", "C", "C", "C", "C", "C", "C", "C", "C", "C", "C", "C", "C", "C", "C", "C", "C", "C", "C", "C", "C", "C", "C", "C", "C", "C", "C", "C", "C", "C", "C", "C", "C", "C", "C", "C", "C", "Ti", "Ti", "Ti", "Ir", "Ir", "Ir", "Ir", "Ti", "Ti", "Ir", "Ti", "Ir", "Ti", "Ir", "Ti", "Ir", "Ti", "Ir", "Ti", "Ir", "Ti", "Ir", "Ti", "Ir", "Ti", "Ir", "Ti", "Ir", "Ti", "Ir"], "cartesian_positions_angstrom": [[-2.819, 4.882, -11.835], [-4.135, 2.434, -11.725], [-4.844, 6.705, -11.588], [-0.603, 3.578, -11.641], [-6.255, 4.19, -11.678], [-1.758, 1.057, -11.615], [1.103, 3.819, -9.728], [-3.424, 6.328, -9.625], [-2.379, 3.659, -9.486], [-0.809, 5.97, -9.47], [-0.286, 1.37, -9.285], [-5.072, 3.914, -9.307], [1.184, 5.097, -8.053], [-3.724, 5.006, -8.037], [-6.287, 2.54, -8.051], [1.231, 2.554, -8.044], [-3.726, 2.432, -8.022], [-1.265, 2.9, -7.882], [-1.282, 4.596, -7.883], [-0.008, 0.029, -7.195], [-5.024, 5.026, -7.186], [-5.011, 2.536, -7.179], [0.015, 2.564, -7.118], [0.0, 4.996, -7.124], [-2.526, 2.56, -7.087], [-2.526, 4.974, -7.101], [-5.024, 6.306, -6.278], [-0.015, 1.27, -6.25], [-2.502, 6.283, -6.257], [-5.037, 3.778, -6.236], [-2.522, 1.254, -6.246], [0.054, 3.781, -6.177], [-2.56, 3.774, -6.155], [-6.302, 3.777, -5.36], [-1.265, 1.254, -5.35], [-3.77, 6.293, -5.374], [-1.256, 6.301, -5.348], [1.292, 3.774, -5.334], [-1.251, 3.777, -5.314], [-3.797, 3.785, -5.315], [-6.296, 2.516, -4.465], [-1.258, 2.513, -4.446], [-6.285, 5.031, -4.453], [-3.786, 5.043, -4.446], [-3.788, 2.523, -4.444], [1.27, 5.035, -4.45], [-1.258, 5.04, -4.446], [0.0, 0.0, -3.561], [0.0, 2.518, -3.561], [-5.036, 2.518, -3.561], [-5.036, 5.036, -3.561], [0.0, 5.036, -3.561], [-2.518, 2.518, -3.561], [-2.518, 5.036, -3.561], [0.0, 1.259, -2.67], [0.0, 3.777, -2.67], [-5.036, 3.777, -2.67], [-5.036, 6.294, -2.67], [-2.518, 1.259, -2.67], [-2.518, 3.777, -2.67], [-2.518, 6.294, -2.67], [-3.777, 6.294, -1.78], [-6.294, 3.777, -1.78], [-3.777, 1.259, -1.78], [-3.777, 3.777, -1.78], [1.259, 3.777, -1.78], [-1.259, 1.259, -1.78], [-1.259, 3.777, -1.78], [-6.294, 2.518, -0.89], [1.259, 2.518, -0.89], [-3.777, 2.518, -0.89], [-3.777, 5.036, -0.89], [1.259, 5.036, -0.89], [-1.259, 2.518, -0.89], [-1.259, 5.036, -0.89], [-2.518, 5.036, 0.0], [-5.036, 2.518, 0.0], [0.0, 5.036, 0.0], [-2.518, 2.518, 0.0], [-5.036, 5.036, 0.0], [0.0, 0.0, 0.0], [0.0, 2.518, 0.0], [-2.518, 6.294, 0.89], [-5.036, 3.777, 0.89], [-2.518, 1.259, 0.89], [-2.518, 3.777, 0.89], [-5.036, 6.294, 0.89], [0.0, 1.259, 0.89], [0.0, 3.777, 0.89], [-1.259, 3.777, 1.78], [-3.777, 1.259, 1.78], [1.259, 3.777, 1.78], [-1.259, 1.259, 1.78], [-3.777, 3.777, 1.78], [-3.777, 6.294, 1.78], [-6.294, 3.777, 1.78], [-1.259, 5.036, 2.67], [-3.777, 2.518, 2.67], [1.259, 5.036, 2.67], [-1.259, 2.518, 2.67], [-3.777, 5.036, 2.67], [-6.294, 2.518, 2.67], [1.259, 2.518, 2.67], [0.0, 2.518, 3.561], [0.0, 5.036, 3.561], [-5.036, 5.036, 3.561], [0.0, 0.0, 3.561], [-2.518, 2.518, 3.561], [-2.518, 5.036, 3.561], [-5.036, 2.518, 3.561], [-5.032, 6.294, 4.449], [-5.038, 3.776, 4.45], [-2.51, 6.296, 4.45], [-0.006, 1.26, 4.45], [-2.518, 1.258, 4.451], [-2.521, 3.776, 4.451], [-0.003, 3.776, 4.453], [-6.296, 3.783, 5.335], [1.262, 3.779, 5.334], [-3.776, 1.26, 5.347], [-3.778, 3.776, 5.341], [-1.264, 1.261, 5.341], [-3.766, 6.295, 5.333], [-1.268, 3.779, 5.343], [-3.767, 5.036, 6.224], [1.258, 2.521, 6.228], [1.262, 5.037, 6.226], [-1.27, 2.521, 6.235], [-3.778, 2.52, 6.246], [-6.285, 2.52, 6.225], [-1.261, 5.038, 6.24], [-0.016, 2.519, 7.101], [-5.017, 5.032, 7.095], [0.015, 0.01, 7.102], [0.005, 5.04, 7.106], [-5.035, 2.52, 7.125], [-2.531, 5.039, 7.135], [-2.522, 2.512, 7.146], [0.003, 3.785, 8.001], [-0.001, 1.267, 8.01], [-5.034, 3.78, 8.032], [-5.034, 6.29, 8.006], [-2.51, 1.245, 8.045], [-2.53, 6.299, 8.059], [-2.521, 3.778, 8.071], [-6.296, 3.871, 8.835], [1.249, 3.802, 8.806], [-1.236, 1.192, 8.885], [-1.252, 6.232, 8.888], [-1.209, 3.811, 8.906], [-3.806, 6.343, 8.954], [-3.807, 3.73, 8.96], [-5.158, 5.127, 10.127], [-2.489, 4.864, 10.201], [0.621, 4.954, 10.463], [-6.732, 2.745, 10.484], [-3.914, 2.298, 10.59], [-0.966, 2.511, 10.579], [-1.165, 4.889, 12.59], [-3.237, 6.796, 12.466], [-2.441, 2.395, 12.55], [-4.357, 4.249, 12.614], [0.885, 2.937, 12.526], [-0.582, 0.576, 12.748], [-2.835, 4.521, 14.617], [-4.041, 1.984, 14.69], [0.416, 5.206, 14.721], [-0.872, 2.734, 14.699], [-6.194, 3.707, 14.576], [-4.921, 6.205, 14.69], [-2.44, 2.275, 16.818], [-1.338, 4.795, 16.752], [0.948, 3.294, 16.718], [-0.233, 0.754, 16.712], [-3.286, 6.59, 16.652], [-4.524, 4.068, 16.705], [0.506, 5.346, 18.794], [-0.67, 2.776, 18.739], [-6.188, 3.682, 18.782], [-4.901, 6.205, 18.782], [-2.933, 4.364, 18.824], [-4.295, 1.854, 18.749]]}}, {"contact_face": "(001)", "contact_strains_percent": [-3.8, -3.8], "area_angstrom2": 31.7, "formula": "C93Ir16Ti20", "electron_barrier_eV": 4.21, "hole_barrier_eV": 1.09, "interface_energy_J_per_m2": 3.59, "k_mesh": [6, 6, 1], "largest_force_eV_per_angstrom": 0.319, "relaxation_settled": true, "thickest_mixed_layer_angstrom": 0.0, "contact_atoms": 36, "contact_atoms_over_3.6_angstrom_from_the_semiconductors": 22, "structure_from_the_learned_potential": {"lattice_angstrom": [[2.518, 5.035, 0.0], [-5.035, 2.518, 0.0], [1.339, -0.02, 33.491]], "species": ["Ir", "Ir", "Ir", "Ir", "Ti", "Ti", "Ti", "Ti", "C", "C", "C", "C", "C", "C", "C", "C", "C", "C", "C", "C", "C", "C", "C", "C", "C", "C", "C", "C", "C", "C", "C", "C", "C", "C", "C", "C", "C", "C", "C", "C", "C", "C", "C", "C", "C", "C", "C", "C", "C", "C", "C", "C", "C", "C", "C", "C", "C", "C", "C", "C", "C", "C", "C", "C", "C", "C", "C", "C", "C", "C", "C", "C", "C", "C", "C", "C", "C", "C", "C", "C", "C", "C", "C", "C", "C", "C", "C", "C", "C", "C", "C", "C", "C", "C", "C", "C", "C", "C", "C", "C", "C", "Ti", "Ti", "Ti", "Ti", "Ir", "Ir", "Ir", "Ir", "Ti", "Ti", "Ti", "Ti", "Ir", "Ir", "Ir", "Ir", "Ti", "Ti", "Ti", "Ti", "Ir", "Ir", "Ir", "Ir", "Ti", "Ti", "Ti", "Ti"], "cartesian_positions_angstrom": [[-3.181, 5.661, -11.382], [-1.92, 1.838, -11.346], [-0.622, 4.316, -11.338], [-4.484, 3.183, -11.306], [-1.299, 6.248, -9.894], [0.001, 2.521, -9.565], [-2.557, 3.712, -9.294], [1.267, 5.043, -8.824], [1.279, 2.646, -8.027], [-1.273, 2.367, -8.021], [-3.806, 2.155, -7.956], [-1.234, 5.383, -7.954], [0.005, 2.513, -7.169], [-2.547, 5.071, -7.152], [-2.489, 2.468, -7.153], [-2.486, 7.499, -7.106], [-0.033, 5.087, -7.103], [0.027, 1.232, -6.262], [-2.519, 3.77, -6.266], [-0.025, 3.797, -6.27], [-2.546, 6.302, -6.195], [0.025, 6.28, -6.189], [-3.769, 3.773, -5.352], [-1.264, 3.774, -5.357], [-1.239, 1.253, -5.339], [1.238, 3.773, -5.34], [-1.263, 6.292, -5.316], [-1.254, 2.515, -4.455], [1.252, 2.513, -4.451], [-3.776, 2.517, -4.443], [-1.261, 5.029, -4.447], [1.261, 5.032, -4.449], [0.0, 5.036, -3.561], [-2.518, 2.518, -3.561], [-2.518, 5.036, -3.561], [0.0, 0.0, -3.561], [0.0, 2.518, -3.561], [0.0, 6.294, -2.67], [-2.518, 3.777, -2.67], [-2.518, 6.294, -2.67], [0.0, 1.259, -2.67], [0.0, 3.777, -2.67], [1.259, 3.777, -1.78], [-1.259, 1.259, -1.78], [-1.259, 3.777, -1.78], [-1.259, 6.294, -1.78], [-3.777, 3.777, -1.78], [1.259, 5.036, -0.89], [-1.259, 2.518, -0.89], [-1.259, 5.036, -0.89], [-3.777, 2.518, -0.89], [1.259, 2.518, -0.89], [-2.518, 5.036, 0.0], [0.0, 0.0, 0.0], [0.0, 2.518, 0.0], [0.0, 5.036, 0.0], [-2.518, 2.518, 0.0], [-2.518, 6.294, 0.89], [0.0, 1.259, 0.89], [0.0, 3.777, 0.89], [-2.518, 1.259, 0.89], [-2.518, 3.777, 0.89], [-1.259, 3.777, 1.78], [-1.259, 6.294, 1.78], [-3.777, 3.777, 1.78], [1.259, 3.777, 1.78], [-1.259, 1.259, 1.78], [-1.259, 5.036, 2.67], [-3.777, 2.518, 2.67], [1.259, 2.518, 2.67], [1.259, 5.036, 2.67], [-1.259, 2.518, 2.67], [0.0, 2.518, 3.561], [0.0, 5.036, 3.561], [-2.518, 2.518, 3.561], [-2.518, 5.036, 3.561], [0.0, 0.0, 3.561], [-2.522, 3.778, 4.446], [0.002, 3.766, 4.449], [-2.518, 1.26, 4.446], [-0.002, 1.257, 4.457], [-2.519, 6.297, 4.45], [-1.263, 3.778, 5.313], [-1.264, 1.243, 5.338], [-1.257, 6.319, 5.337], [1.259, 3.773, 5.348], [-3.779, 3.785, 5.358], [-1.27, 2.495, 6.189], [-1.248, 5.066, 6.192], [-3.764, 2.545, 6.265], [1.256, 2.525, 6.262], [1.24, 5.008, 6.268], [-2.475, 2.563, 7.095], [-0.05, 5.003, 7.097], [-2.48, 5.077, 7.152], [-0.043, 2.498, 7.148], [2.519, 5.048, 7.171], [-0.356, 3.81, 7.948], [-2.154, 3.756, 7.952], [-0.125, 1.289, 8.027], [-2.376, 6.291, 8.019], [-2.533, 1.266, 8.812], [-3.674, 4.985, 9.295], [2.516, 5.044, 9.566], [-1.19, 3.712, 9.89], [-3.171, 3.057, 11.299], [0.729, 4.403, 11.339], [-1.826, 5.621, 11.334], [-0.612, 1.847, 11.4], [-2.47, 7.509, 13.2], [0.031, 6.252, 13.182], [-3.717, 4.988, 13.072], [-1.22, 3.734, 13.141], [-0.577, 1.846, 14.926], [-3.101, 3.112, 14.942], [0.673, 4.349, 14.927], [-1.852, 5.615, 14.94], [-2.476, 7.508, 16.747], [0.047, 6.244, 16.727], [-3.731, 4.992, 16.761], [-1.208, 3.729, 16.74], [-0.589, 1.846, 18.556], [-3.09, 3.094, 18.549], [0.666, 4.364, 18.562], [-1.835, 5.612, 18.561], [-2.466, 7.512, 20.307], [0.049, 6.249, 20.352], [-3.728, 4.985, 20.282], [-1.216, 3.72, 20.416]]}, "structure_relaxed_in_r2scan": {"lattice_angstrom": [[2.518, 5.035, 0.0], [-5.035, 2.518, 0.0], [1.361, -0.005, 33.31]], "species": ["Ir", "Ir", "Ir", "Ir", "Ti", "Ti", "Ti", "Ti", "C", "C", "C", "C", "C", "C", "C", "C", "C", "C", "C", "C", "C", "C", "C", "C", "C", "C", "C", "C", "C", "C", "C", "C", "C", "C", "C", "C", "C", "C", "C", "C", "C", "C", "C", "C", "C", "C", "C", "C", "C", "C", "C", "C", "C", "C", "C", "C", "C", "C", "C", "C", "C", "C", "C", "C", "C", "C", "C", "C", "C", "C", "C", "C", "C", "C", "C", "C", "C", "C", "C", "C", "C", "C", "C", "C", "C", "C", "C", "C", "C", "C", "C", "C", "C", "C", "C", "C", "C", "C", "C", "C", "C", "Ti", "Ti", "Ti", "Ti", "Ir", "Ir", "Ir", "Ir", "Ti", "Ti", "Ti", "Ti", "Ir", "Ir", "Ir", "Ir", "Ti", "Ti", "Ti", "Ti", "Ir", "Ir", "Ir", "Ir", "Ti", "Ti", "Ti", "Ti"], "cartesian_positions_angstrom": [[-3.197, 5.659, -11.357], [-1.959, 1.845, -11.323], [-0.661, 4.328, -11.374], [-4.513, 3.175, -11.284], [-1.329, 6.255, -9.843], [0.003, 2.528, -9.6], [-2.54, 3.711, -9.27], [1.143, 5.088, -8.821], [1.276, 2.622, -8.025], [-1.268, 2.387, -8.013], [-3.787, 2.22, -7.957], [-1.228, 5.327, -7.96], [0.004, 2.516, -7.164], [-2.532, 5.079, -7.149], [-2.492, 2.471, -7.138], [-2.479, 7.52, -7.128], [-0.043, 5.063, -7.086], [0.017, 1.24, -6.266], [-2.52, 3.775, -6.263], [-0.016, 3.786, -6.253], [-2.539, 6.311, -6.212], [0.021, 6.279, -6.194], [-3.776, 3.777, -5.355], [-1.266, 3.771, -5.36], [-1.241, 1.258, -5.342], [1.248, 3.78, -5.346], [-1.261, 6.293, -5.329], [-1.253, 2.519, -4.456], [1.256, 2.523, -4.459], [-3.774, 2.517, -4.451], [-1.262, 5.028, -4.453], [1.257, 5.035, -4.451], [0.0, 5.036, -3.561], [-2.518, 2.518, -3.561], [-2.518, 5.036, -3.561], [0.0, 0.0, -3.561], [0.0, 2.518, -3.561], [0.0, 6.294, -2.67], [-2.518, 3.777, -2.67], [-2.518, 6.294, -2.67], [0.0, 1.259, -2.67], [0.0, 3.777, -2.67], [1.259, 3.777, -1.78], [-1.259, 1.259, -1.78], [-1.259, 3.777, -1.78], [-1.259, 6.294, -1.78], [-3.777, 3.777, -1.78], [1.259, 5.036, -0.89], [-1.259, 2.518, -0.89], [-1.259, 5.036, -0.89], [-3.777, 2.518, -0.89], [1.259, 2.518, -0.89], [-2.518, 5.036, 0.0], [0.0, 0.0, 0.0], [0.0, 2.518, 0.0], [0.0, 5.036, 0.0], [-2.518, 2.518, 0.0], [-2.518, 6.294, 0.89], [0.0, 1.259, 0.89], [0.0, 3.777, 0.89], [-2.518, 1.259, 0.89], [-2.518, 3.777, 0.89], [-1.259, 3.777, 1.78], [-1.259, 6.294, 1.78], [-3.777, 3.777, 1.78], [1.259, 3.777, 1.78], [-1.259, 1.259, 1.78], [-1.259, 5.036, 2.67], [-3.777, 2.518, 2.67], [1.259, 2.518, 2.67], [1.259, 5.036, 2.67], [-1.259, 2.518, 2.67], [0.0, 2.518, 3.561], [0.0, 5.036, 3.561], [-2.518, 2.518, 3.561], [-2.518, 5.036, 3.561], [0.0, 0.0, 3.561], [-2.524, 3.779, 4.449], [-0.001, 3.774, 4.451], [-2.517, 1.259, 4.447], [-0.003, 1.256, 4.458], [-2.513, 6.296, 4.458], [-1.265, 3.775, 5.326], [-1.266, 1.239, 5.347], [-1.25, 6.314, 5.346], [1.262, 3.771, 5.353], [-3.779, 3.786, 5.359], [-1.28, 2.495, 6.203], [-1.245, 5.054, 6.197], [-3.76, 2.543, 6.261], [1.26, 2.521, 6.262], [1.243, 5.012, 6.255], [-2.486, 2.547, 7.121], [-0.032, 4.995, 7.093], [-2.474, 5.057, 7.142], [-0.047, 2.505, 7.144], [2.516, 5.038, 7.163], [-0.305, 3.806, 7.956], [-2.218, 3.756, 7.961], [-0.107, 1.277, 8.021], [-2.383, 6.285, 8.014], [-2.565, 1.167, 8.819], [-3.726, 5.021, 9.265], [2.497, 5.043, 9.597], [-1.22, 3.713, 9.85], [-3.185, 3.049, 11.274], [0.703, 4.38, 11.376], [-1.852, 5.601, 11.315], [-0.625, 1.848, 11.373], [-2.456, 7.505, 13.129], [0.008, 6.256, 13.085], [-3.729, 4.964, 12.987], [-1.264, 3.725, 13.099], [-0.598, 1.834, 14.791], [-3.113, 3.112, 14.903], [0.661, 4.35, 14.74], [-1.859, 5.623, 14.846], [-2.515, 7.486, 16.696], [0.073, 6.224, 16.627], [-3.779, 5.022, 16.65], [-1.185, 3.756, 16.644], [-0.593, 1.863, 18.501], [-3.097, 3.109, 18.405], [0.663, 4.371, 18.559], [-1.845, 5.617, 18.495], [-2.465, 7.535, 20.211], [0.028, 6.293, 20.216], [-3.719, 4.973, 20.177], [-1.231, 3.73, 20.335]]}}], "notes_on_the_results": {"notes": ["the chemical potentials given are in the middle of the range that the two crystals allow; the search could add or remove atoms at those, as if from a reservoir, and the interface energy includes what that gained; had the two crystals been their only source, with pure elements left over, the same cells would give about 4.2 J/m², or less if those elements reacted in turn"]}, "run_times": ["structure search with the learned potential PET-MAD, 2 runs (129 to 182 atoms): 1,101 to 1,269 s each on 16 vCPUs (AMD EPYC).", "r²SCAN relaxation in our DFT code, 2 runs (129 to 182 atoms): 149 to 668 s each on 16 vCPUs (AMD EPYC, Intel Xeon).", "r²SCAN single point in our DFT code (182 atoms): 564 s on 16 vCPUs (AMD EPYC).", "r²SCAN single point in our DFT code (129 atoms): 140 s on 16 vCPUs (Intel Xeon)."]}